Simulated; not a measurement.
{"formula": "RbLaPtO3", "space_group": "C2/m", "property": "spin–orbit splittings at the band edges", "method": {"name": "r²SCAN with spin–orbit coupling", "program": "dft", "known_error": "In our tests on 11 semiconductors with no atom heavier than tellurium, r²SCAN's split-off energies were typically 5% under the measured ones (in Carrier and Wei, arXiv:cond-mat/0403409), while its gaps are usually too narrow, and its spin splittings have had only one test against measurement (Sakano et al., arXiv:1205.3005)."}, "notes": ["The bands, and so the gap, were made self-consistent with spin–orbit coupling, with no atom moved.", "The crystal has an inversion, which with time reversal keeps every level twofold, so no band's spins are split.", "Coordinates of k are in the reciprocal axes of the conventional cell."], "caution": "The crystal's structure or ground state is in some doubt; see the notes after the results.", "values": {"r²SCAN_gap_without_the_coupling_eV": 0.89, "r²SCAN_gap_with_the_coupling_eV": 0.92, "valence_top_at": "zone-boundary point k = (0.5, 0.5, 0)", "conduction_bottom_at": "zone-boundary point k = (1, 0, 0)", "valence_spin_splitting_meV": 0, "valence_spin_splitting_coefficient_α_eV_Å": 0, "conduction_spin_splitting_meV": 0, "conduction_spin_splitting_coefficient_α_eV_Å": 0}, "structure": {"cell": {"a": 13.525, "b": 3.992, "c": 7.918, "beta": 105.54}, "sites": [["Rb", "4i", 0.1388, 0, 0.0611], ["La", "4i", 0.1507, 0, 0.5806], ["Pt", "4i", 0.4918, 0, 0.7144], ["O", "4i", 0.0073, 0, 0.3171], ["O", "4i", 0.3327, 0, 0.6307], ["O", "4i", 0.3512, 0, 0.2277]], "relaxed_in": "r²SCAN", "starting_structure": "a calculated one from the Alexandria database"}, "ground_state": {"method": "r²SCAN", "program": "dft", "energy_above_hull_meV_per_atom": 28, "magnetic_order": "none"}, "notes_on_the_results": {"notes": ["Without the coupling, neither edge is a threefold level that lies clear of the other bands, so no split-off energy is given.", "The remaining notes are on the crystal's structure and ground state.", "In our tests on compounds of Rh, Ir, Pd, Pt or Au with oxygen or a halogen, so narrow a gap in r²SCAN was typically 45 to 65% narrower than HSE06's, which may itself be too wide."]}, "run_times": {"this_property": ["r²SCAN+SOC single point with band energies (12 atoms, 80 k-points, with a search for the band edges over many further k-points): 18 s on 16 vCPUs (Intel Xeon)."]}}